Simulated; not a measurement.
{"formula": "Cd2P3Cl", "space_group": "C2/c", "property": "lattice thermal conductivity", "of": {"temperature_K": 600}, "method": {"name": "the phonons' Boltzmann equation with three-phonon, four-phonon and isotope scattering, and wave-like tunnelling between branches, on forces from r²SCAN", "program": "The DFT code, phono3py 4.13 and FourPhonon 1.3, with our own scripts for the force constants", "known_error": "In our test of r²SCAN near 300 K on 7 crystals with such strongly damped phonons, it was typically a factor of 1.4 from the measured value, and mostly too low."}, "notes": ["The crystal is taken as perfectly ordered, and any mixing of its elements on one kind of site, as in a solid solution, would usually lower the conductivity, and greatly if their masses differ widely.", "The conductivity is a mean over directions, for the perfect lattice as it is at 0 K, whether or not that survives to this temperature.", "The force constants were fitted to the forces in 118 randomly displaced supercells, with Born charges found by perturbation theory with r²SCAN.", "The strongest bonds set the cubic forces' share, which says little of a loosely held atom.", "The carriers' medians are weighted by the heat that each mode carries, and that of the free path needn't be the product of the other two. These medians follow whichever modes still carry the heat, so more scattering can raise them.", "Branches are counted from the lowest at each wavevector.", "The phonons' mesh has 686 wavevectors, and a listed mode's share of the heat is that of all its equivalent wavevectors together. The modes nearest Γ also stand for the longer waves that the mesh misses, so their shares, and those of the lowest frequencies, depend on the mesh. The four-phonon rates are sampled at random, so the lifetime and share of a mode that is scattered mostly that way can be far off.", "Tunnelling between branches is in the conductivity, and is left out of the shares of the heat and of the medians.", "Wavevectors q are in the reciprocal axes of the conventional cell.", "The remaining notes are on the crystal's structure and ground state.", "The gap in r²SCAN is typically 20 to 30% too narrow, by our tests."], "caution": "Some of these results are doubtful; see the notes after them.", "values": {"conductivity_W_per_m_K": 0.93, "conductivity_by_axis_W_per_m_K": {"a": 1.0, "b": 0.69, "c": 1.2}, "principal_conductivities_W_per_m_K": [0.69, 0.85, 1.3], "isotopically_pure_conductivity_W_per_m_K": 0.93, "conductivity_in_100_nm_grains_W_per_m_K": 0.75, "conductivity_by_axis_within_one_100_nm_grain_W_per_m_K": {"a": 0.8, "b": 0.59, "c": 0.92}, "frequency_below_which_heat_is_carried_in_100_nm_grains_cm-1": {"50%": 41, "90%": 231}, "percent_of_heat_by_the_lowest_three_branches_in_100_nm_grains": 56, "lattice_thermal_diffusivity_mm2_per_s": 0.52, "isochoric_heat_capacity_MJ_per_m3_K": 1.78, "heat_carriers": {"median_free_path_nm": 15, "median_speed_km_per_s": 2.0, "median_lifetime_ps": 6.7, "percent_of_heat_capacity_that_carries_half_the_heat": 0.5}, "frequency_below_which_heat_is_carried_cm-1": {"50%": 33, "90%": 185}, "percent_of_heat_by_frequency_cm-1": {"0 to 50": 67, "50 to 100": 14, "100 to 150": 8, "150 to 200": 2, "200 to 250": 3, "250 to 300": 3, "over 300": 3}, "percent_of_heat_by_branch": {"1": 28, "2": 23, "3": 15, "4": 5, "5": 1, "6": 1, "7 to 36": 27}, "modes_that_carry_the_most_heat": [{"branch": 1, "at": "q = (1/7, 0, 0)", "equivalent_wavevectors": 2, "frequency_cm-1": 13, "speed_km_per_s": 2.2, "lifetime_ps": 81, "percent_of_heat": 4.2}, {"branch": 3, "at": "q = (0, 0, 1/7)", "equivalent_wavevectors": 2, "frequency_cm-1": 28, "speed_km_per_s": 4.1, "lifetime_ps": 19, "percent_of_heat": 3.8}, {"branch": 1, "at": "q = (0, 0, 1/7)", "equivalent_wavevectors": 2, "frequency_cm-1": 14, "speed_km_per_s": 2.1, "lifetime_ps": 62, "percent_of_heat": 3.4}, {"branch": 1, "at": "q = (1/7, 1/7, −1/7)", "equivalent_wavevectors": 4, "frequency_cm-1": 21, "speed_km_per_s": 2.4, "lifetime_ps": 30, "percent_of_heat": 3.0}, {"branch": 2, "at": "q = (0, 0, 1/7)", "equivalent_wavevectors": 2, "frequency_cm-1": 16, "speed_km_per_s": 2.5, "lifetime_ps": 35, "percent_of_heat": 2.5}, {"branch": 1, "at": "q = (1/7, 1/7, 0)", "equivalent_wavevectors": 4, "frequency_cm-1": 16, "speed_km_per_s": 1.9, "lifetime_ps": 39, "percent_of_heat": 2.4}, {"branch": 2, "at": "q = (1/7, 1/7, 0)", "equivalent_wavevectors": 4, "frequency_cm-1": 18, "speed_km_per_s": 2.1, "lifetime_ps": 27, "percent_of_heat": 2.2}, {"branch": 2, "at": "q = (0, 1/7, 1/7)", "equivalent_wavevectors": 4, "frequency_cm-1": 20, "speed_km_per_s": 2.2, "lifetime_ps": 23, "percent_of_heat": 2.1}], "heat_capacity_weighted_anharmonic_linewidth_percent_of_frequency": 7.9, "that_linewidth_without_four_phonon_scattering_percent": 4.1, "cubic_forces_at_classical_thermal_displacements_percent_of_harmonic": 24, "four_phonon_percent_of_heat_carrying_phonons_scattering": 30, "tunnelling_percent_of_conductivity": 17}, "structure": {"cell": {"a": 8.027, "b": 9.055, "c": 7.6, "beta": 100.58}, "sites": [["Cd", "8f", 0.2433, 0.1514, 0.2868], ["P", "4e", 0, 0.8038, 0.25], ["P", "8f", 0.1159, 0.0463, 0.9653], ["Cl", "4e", 0, 0.3636, 0.25]], "relaxed_in": "r²SCAN", "starting_structure": "a calculated one from the Materials Project"}, "ground_state": {"method": "r²SCAN", "program": "dft", "energy_above_hull_meV_per_atom": 2, "magnetic_order": "none"}, "notes_on_the_results": {"notes": ["The direction of the lowest principal value lies along b.", "The conductivity would be 51% higher without four-phonon scattering, and unchanged in the relaxation-time approximation.", "Our own correction for the longest sound waves, which phono3py's mesh samples poorly, gives 14% of the conductivity.", "The grains' walls are taken to scatter every phonon. The conductivity in grains includes 0.16 W/(m K) of tunnelling, which was calculated again with the walls' scattering added to the modes' widths. The values by axis within one grain include tunnelling.", "Tunnelling isn't calculated again for the mean values without four-phonon scattering and with one isotope of each element, but is held at 0.16 W/(m K).", "By the fitted force constants, the lowest optical mode at Γ is 39 cm⁻¹, with 92% of its kinetic energy on Cd; and the lowest mode of the waves that double the cell, at the zone-boundary point q = (1, 0, 0), is 27 cm⁻¹, with 89% of its kinetic energy on Cd. Under 40 cm⁻¹ the fit can be off by tens of cm⁻¹, and can hide a weak instability. A mode can be low because its atoms are heavy, so these shares needn't show which atom is held most loosely.", "At 600 K its phonons are strongly damped. Heat then also shifts their frequencies, which is left out, and can change the value by a third or more.", "A separate calculation of its harmonic spectrum, by frozen waves, found no imaginary mode at its own wavevectors."]}, "run_times": {"this_property": ["Drawing of randomly displaced supercells: 2 s on 4 vCPUs (AMD EPYC).", "r²SCAN single point, 102 runs: from 8 s (36 atoms, 12 k-points) to 26 s (48 atoms, 12 k-points) on 16 vCPUs, summing to 25 min.", "r²SCAN single point, 20 runs: from 17 s (36 atoms, 2×2×2 k-mesh) to 32 s (36 atoms, 9 k-points) on 4 vCPUs (AMD EPYC), summing to 8.5 min.", "r²SCAN DFPT permittivity and Born charges with their ground state (12 atoms, 60 k-points, further k-points of its own for the field's response): 44 s on 16 vCPUs (AMD EPYC).", "phono3py and FourPhonon, phonon Boltzmann transport with three-phonon scattering and randomly sampled four-phonon processes, after a fit of force constants to given forces (12 atoms, 686 three-phonon q-points): 5.4 min on 16 vCPUs (Intel Xeon).", "Together these used 8.9 vCPU-hours."]}}